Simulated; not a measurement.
{"step": "SiHCl3* → SiHCl2* + Cl*", "covered_by": "Ta*, 27 in the cell, or 17.7 a nm²", "face": "TaSi₂(10-12)", "about": "Part of a network of reactions for the thermal atomic layer deposition of TaSi2 on itself. The slab was cut from the crystal at rev-vdW-DF2's lattice (a = 4.800, c = 6.586 Å), and is 7.6 Å thick, with its lowest 52% of atoms held and Si outermost. In rev-vdW-DF2 it had the lowest surface energy of 24 endings of 6 low-index faces that aren't polar, each in its smallest cell, at chemical potentials midway between those of the film's equilibria with its two neighbouring solids. In rev-vdW-DF2's tests of this slab with Cl, CO and an adatom, a finer k-mesh than the energies' moved an energy of adsorption by up to 0.009 eV (0.6%), a wider cell (where the site was the same) by 0.01 eV (0.7%), and more held layers by 0.06 eV (3.8%), where the percentages are of those energies' mean size.", "method": "Plane-wave PAW DFT in our DFT code. rev-vdW-DF2 made the structures and vibrations, from starts that learned potentials proposed, and r²SCAN+rVV10, optB88-vdW and RPBE are single points on those structures. optB88-vdW is close kin to rev-vdW-DF2, so their agreement shows little. RPBE has no dispersion, so it binds large fragments too weakly, to the slab and to each other. A star marks what is adsorbed. Energies are electronic, with no zero-point energy unless they say so. PET-MAD ran with D3 dispersion. The slab is Ta27Si60, with its lowest 45 atoms held, in a cell of 1.53 nm² by 27.5 Å, with a dipole correction. Its k-mesh is 2×2 shifted for structures and 3×3 shifted for energies, which are extrapolated from a Gaussian smearing of 0.2 eV. Each energy had a search for lower electronic states. rev-vdW-DF2's also tested for a magnet, and the other methods have spin only where it found one. In a bond or a structure the slab's atoms are marked (s) and the layer's (l), and z is from the slab's highest atom under the layer alone. Atoms count as bonded within 1.22 times the sum of their covalent radii plus 0.1 Å, and hollows of different stacking aren't told apart. Wavenumbers are with the slab held still, so by the reduced mass the stretch of a bond to one of its atoms is too low, by up to about half where that atom is much the lighter. The layer is held still too, so the stretch of a heavy atom's bond to one of its light atoms can be several times too low. The layer serves as the surface. Its atoms stay near their places in the lowest arrangement found in which all touch the slab, and none of the slab's moves by over about 1.8 Å. Each energy is taken against that layer alone. Whatever the equation names is added to the whole layer. Whether such a layer would form, or last at a process's temperature, isn't tested here. Each reactant and product is at its lowest found, in a cell of its own with the whole layer. But SiHCl3* was sought by landing the free molecule, so a lower form may lie behind a barrier. A path may pass through such a form, and the values still count from the given one.", "the_layer_alone_in_rev-vdW-DF2": {"copies_by_their_bonds": {"Ta to 1 Si": 9, "Ta to 3 Si and 1 Ta": 4, "Ta to 3 Si and 2 Ta": 3, "Ta to 2 Si and 1 Ta": 3, "Ta to 4 Si and 3 Ta": 3, "Ta to 5 Si and 2 Ta": 3, "Ta to 2 Si": 2}, "contacts_of_bonding_length_between_copies": {"Ta–Ta": 88}, "it_rebuilds_the_face": "It moves atoms of the slab by up to about 1.7 Å."}, "search": "The learned potential PET-MAD began 18 scans and 40 guesses with the bonds half made, and refined the lowest. DFT tried 2 of its lowest paths, and a lower one may exist. Moves between sites are taken to be faster than the step.", "known_errors": ["Against 15 barriers of small molecules on Ru, Rh, Ir and NiAl, derived from measurements (three are those of functionals that match molecular beams, one of them RPBE), the mean absolute error was 0.41 eV (46% of the mean size) in rev-vdW-DF2, 0.50 (55%) in r²SCAN+rVV10, 0.35 (39%) in optB88-vdW and 0.16 (18%) in RPBE. On average rev-vdW-DF2 put the 7 from the gas 0.56 eV (77%) too low, the 5 splittings on the surface 0.29 eV (31%) too low and the 3 recombinations 0.28 eV (22%) too high. In rev-vdW-DF2, 29 differences between them of over 0.2 eV (0.87 on average) were 58% off, and 86% had the right sign. So rev-vdW-DF2 missed our pass mark (0.2 eV and 25%, with differences under 50% off and 85% right in sign). RPBE met it. Trends between faces are barely tested. No measured case had a halogen, a precursor or a large ligand, or was on Mo or a silicide.", "That check is of clean faces. Among spectators only two values were checked, water's binding among O on Ru and CO's barrier to burning among O on Rh (with 0.44 of a layer, against the measured 0.5), and the mean absolute error was 0.18 eV (20% of the mean size) in rev-vdW-DF2, 0.33 (37%) in r²SCAN+rVV10, 0.18 (21%) in optB88-vdW and 0.27 (30%) in RPBE. These are too few for a pass.", "A lower arrangement may exist. A fragment that is no step's reactant has seldom had such a start.", "Of 161 random states and tops on covered faces, a search twice as long from another seed found one lower by over 0.1 eV for 29 (18%), by 1.12 eV at most, and only a higher one for 25. It found one for 1 of the 2 that had none.", "In 14 random cases with no spin in the narrower cells, VASP's r²SCAN+rVV10 gave the saddles' heights over their two ends within 0.008 eV of this program's on average (1.0% of their mean size), and 0.04 eV at worst."], "outcome": "The top is a saddle that was converged on DFT's forces, with a negative curvature along its mode. DFT relaxations from its two sides gave the structures before and after it. Those could stop at 0.05 eV/Å, so either may be a shelf and no true minimum. The saddle's mode hardly changes the reacting Si–Cl distance, so it's mainly another motion, such as a turn, a slide or an approach to the slab.", "top_above_the_reactants_eV": {"covered": {"rev-vdW-DF2": 0.03, "r²SCAN+rVV10": 0.05, "optB88-vdW": 0.04, "RPBE": 0.17, "range": "0.14 eV, of values near zero (0.02 eV without RPBE)"}}, "top_above_the_free_molecule_eV": {"covered": {"rev-vdW-DF2": -0.89, "r²SCAN+rVV10": -1.03, "optB88-vdW": -0.95, "RPBE": 0.26, "range": "1.29 eV, 165% of their mean size (0.14 eV without RPBE)", "signs": "differ, but only by RPBE's"}, "clean": {"r²SCAN+rVV10": 0.13, "optB88-vdW": 0.03, "RPBE": 0.86}}, "top_above_the_products_eV": {"covered": {"rev-vdW-DF2": 3.41, "r²SCAN+rVV10": 3.6, "optB88-vdW": 3.37, "RPBE": 3.45, "range": "0.23 eV, 7% of their mean size (0.23 eV without RPBE)"}}, "reaction_energy_eV": {"covered": {"rev-vdW-DF2": -3.38, "r²SCAN+rVV10": -3.55, "optB88-vdW": -3.33, "RPBE": -3.28, "range": "0.27 eV, 8% of their mean size (0.22 eV without RPBE)", "signs": "agree"}}, "rise_of_the_top_from_the_clean_face_eV": {"r²SCAN+rVV10": -1.16, "optB88-vdW": -0.98, "RPBE": -0.61, "signs": "agree"}, "rates": {"about": "By transition-state theory, at kT/h over the highest in free energy of the top and the two sides, with no tunnelling, diffusion or count of equivalent paths. Where two fragments meet, a constant is per site, and is to be multiplied by both coverages. The adsorbate's atoms vibrate harmonically on a rigid slab, with imaginary modes and those under 50 cm⁻¹ raised to that, which understates the entropy of what is loosely bound. They leave out the layer's own vibrations and the entropy of its arrangements.", "°C": [200, 300, 400], "forward": {"rev-vdW-DF2_zero_point_change_to_the_top_eV": -0.03, "rev-vdW-DF2_prefactor_over_the_top_at_300_°C_per_s": "5.6e+12", "log10_rate_constant_per_s": {"rev-vdW-DF2": [12.7, 12.7, 12.8], "r²SCAN+rVV10": [12.5, 12.6, 12.7], "optB88-vdW": [12.6, 12.7, 12.7], "RPBE": [11.3, 11.5, 11.8], "range": [1.4, 1.2, 1.0], "range_without_RPBE": [0.2, 0.1, 0.1]}}, "backward": {"rev-vdW-DF2_zero_point_change_to_the_top_eV": 0.0, "rev-vdW-DF2_prefactor_over_the_top_at_300_°C_per_s": "1.0e+13", "log10_rate_constant_per_s": {"rev-vdW-DF2": [-23.4, -17.0, -12.6], "r²SCAN+rVV10": [-25.4, -18.7, -14.0], "optB88-vdW": [-23.0, -16.7, -12.3], "RPBE": [-23.8, -17.3, -12.8], "range": [2.4, 2.0, 1.7], "range_without_RPBE": [2.4, 2.0, 1.7]}}, "from_the_gas": {"about": "Of an ideal gas that is trapped at every collision, and then either leaves or takes this step, on 15 sites a nm².", "collisions_per_site_and_s_at_10_Pa": [6900.0, 6300.0, 5800.0], "log10_chance_per_collision": {"rev-vdW-DF2": [0.0, 0.0, 0.0], "r²SCAN+rVV10": [0.0, 0.0, 0.0], "optB88-vdW": [0.0, 0.0, 0.0], "RPBE": [-6.5, -5.9, -5.4], "range": [6.5, 5.9, 5.4], "range_without_RPBE": [0.0, 0.0, 0.0]}}}, "in_rev-vdW-DF2": {"apart": {"SiHCl3*": "Cl to 1 Ta (×2)", "Cl*": "Cl to 2 Ta", "SiHCl2*": "Si to 2 Ta; H to 1 Ta; Cl to 1 Ta"}, "along_the_path": {"before": {"eV_against_the_top_on_the_structures_mesh": 0.0, "parting_Si2–Cl5_Å": 2.12, "bonded": "Cl to 1 Ta (×3)"}, "top": {"eV_against_the_top_on_the_structures_mesh": 0.0, "parting_Si2–Cl5_Å": 2.13, "bonded": "Cl to 1 Ta (×3)"}, "after": {"eV_against_the_top_on_the_structures_mesh": -5.32, "parting_Si2–Cl5_Å": 4.07, "bonded": "Cl to 2 Ta; Si to 4 Ta; Cl to 3 Ta; Cl to 1 Ta"}}, "at_the_top": {"bonds_to_the_slab_Å": {"Cl1–Ta(l)": [2.98], "Cl4–Ta(l)": [2.64], "Cl5–Ta(l)": [2.59]}, "own_bonds_Å": {"Cl1–Si2": 2.08, "Si2–H3": 1.49, "Si2–Cl4": 2.12, "Si2–Cl5": 2.13}, "bader_charge_e": -0.34, "bader_charges_e": {"Cl1": -0.79, "Si2": 2.58, "H3": -0.6, "Cl4": -0.77, "Cl5": -0.77}, "work_function_eV": {"the_layer_alone": 4.36, "with_it": 3.75}, "wavenumbers_cm-1": "97i 34 48 52 63 117 123 151 168 266 421 475 632 666 2140", "structure_Å": "Cl1 0.00 0.00 4.02; Si2 1.56 1.11 4.83; H3 1.65 0.83 6.28; Cl4 1.33 3.22 4.67; Cl5 3.37 0.49 3.90; Ta(l) 0.09 1.19 1.29; Ta(l) 0.85 3.93 2.17; Ta(l) 3.06 0.23 1.34"}}, "notes": ["SiHCl3* is taken as it lands from the gas, with no full bond from its Si to the slab. A form with one may be much lower, and may be the one in which it lands on another face.", "Past the top further bonds part, to give SiH* + 3 Cl*, so the path doesn't end at the equation's products.", "The two faces' tops are bound in unlike ways, so their difference includes a change of path."], "doubts": ["Some of these results are doubtful; see the notes after them."], "notes_on_the_results": {"doubts": ["In rev-vdW-DF2 4 of 5 starts of SiHCl3* didn't stay as they were. The lowest of those became SiH* + 3 Cl*, 5.59 eV below the given state, which may be short-lived.", "On PET-MAD 79 of 112 starts of SiHCl3* broke up, so it may split as it lands. Its state is only the lowest that stayed whole.", "Cl* moves distant atoms of the slab or the layer by up to 0.94 Å, so its energy may include a change of the face itself.", "In rev-vdW-DF2 1 of 5 starts of Cl* didn't stay as they were. The lowest of those moved an atom of the surface by 1.9 Å, 0.27 eV below the given state, which may be short-lived.", "In rev-vdW-DF2 1 of 2 starts of SiHCl2* didn't stay as they were. The lowest of those became SiHCl* + Cl*, 1.47 eV below the given state, which may be short-lived."]}, "run_times": ["a search for a fragment's layers with the learned potential PET-MAD (117 atoms): 2,686 s on 16 vCPUs (AMD EPYC).", "anneals by molecular dynamics, and relaxations with a learned potential, and not DFT (114 atoms): 105 s on one shared H100.", "relaxations with a learned potential, and not DFT (114 atoms): 2 s on one shared H100.", "rev-vdW-DF2 relaxation of a slab in our DFT code, 5 runs (114 atoms): 212 to 274 s each on 16 vCPUs (AMD EPYC).", "rev-vdW-DF2 single point on a slab in our DFT code, with a search for lower electronic states, 2 runs (114 atoms): 65 to 702 s each on 16 vCPUs (AMD EPYC).", "a search for a fragment's poses with the learned potential PET-MAD (119 atoms): 2,184 s on 16 vCPUs (Intel Xeon).", "a search for a step's saddles with the learned potential PET-MAD (119 atoms): 2,987 s on 16 vCPUs (AMD EPYC).", "rev-vdW-DF2 search for a saddle and its ends in our DFT code, with the learned potential PET-MAD choosing the steps (119 atoms): 5,745 s on 16 vCPUs (Intel Xeon).", "a run of our DFT code that needed more memory, 2 runs (114 to 119 atoms): 266 to 317 s each on 16 vCPUs (AMD EPYC).", "rev-vdW-DF2 single point on a slab in our DFT code, with a search for lower electronic states, 2 runs (114 to 119 atoms): 350 to 527 s each on 32 vCPUs (AMD EPYC, Intel Xeon).", "r²SCAN+rVV10 single point on a slab in our DFT code, with a search for lower electronic states, 2 runs (114 to 119 atoms): 378 to 786 s each on 16 vCPUs (AMD EPYC, Intel Xeon).", "optB88-vdW single point on a slab in our DFT code, with a search for lower electronic states, 2 runs (114 to 119 atoms): 220 to 466 s each on 16 vCPUs (Intel Xeon).", "RPBE single point on a slab in our DFT code, with a search for lower electronic states, 2 runs (114 to 119 atoms): 189 to 435 s each on 16 vCPUs (AMD EPYC, Intel Xeon).", "rev-vdW-DF2 force constants of an adsorbate by finite differences in our DFT code (119 atoms): 1,043 s on 16 vCPUs (AMD EPYC)."]}